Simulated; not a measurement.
{"material": "amorphous La₀.₉Si₀.₁O₁.₅₅ on Si₃Ge", "family": "amorphous insulators on silicon, germanium and other cubic channels", "design": {"channel": "Si3Ge", "host": "La", "guest": "Si", "share": 0.1, "nitrogen": 0}, "what": "one periodic stack of partly crystallised La₀.₉Si₀.₁O₁.₅₅ and Si₃Ge(001), with two interfaces", "formula": "La36Ge24O78Si68", "method": "A stack is periodic, with two abrupt interfaces on Si₃Ge(001), and has no native oxide, interlayer, hydrogen or fixed charge. The insulator has just enough extra anions to take the electrons of the faces' cut bonds. The channel is an unstrained, ordered cell of eight atoms, and not a random alloy. The insulator was melted and quenched between the faces by the learned potential PET-MAD, with every mass set to 25 u, under restraints that keep the channel whole, its back bonds free of anions, the anions apart and the film unpolarised. Then r²SCAN relaxed it for up to about eight steps at one k-point, with the channel's inner planes held, and lined up the two sides by the potentials at their atoms. The insulator's edges are medians over 6 cells of the glass alone, which PET-MAD quenched and r²SCAN relaxed. They are from PBE0 with 1/ε∞ of exact exchange, in one snapshot of PET-MAD's zero-point and 300 K vibrations. The channel's edges are HSE06's at r²SCAN's lattice, with the valence edge raised as spin–orbit coupling raises r²SCAN's. The code is our DFT code, but for the channel's lattice and spin–orbit shift and the glass's ε∞, which are VASP's.", "check_against_measurements": {"summary": "This method failed its check, against internal photoemission from one group on 12 channels and photoemission from seven groups on silicon. Between channels, a change in the insulator's conduction edge over the channel's valence edge was 0.68 eV off (root mean square), where 0.5 was allowed and predicting no change gives 0.70. A change of insulator was 0.69 eV off for electrons, against 0.64, and 0.87 for holes, against 0.92. Without silica, both were about twice as far off as predicting no change. Against internal photoemission, the conduction edges of insulators other than silica lay 0.5 eV too low on silicon, on average, and 0.5 eV too high on germanium. Barriers for holes were 0.7 eV too high on average, and Al₂O₃'s and HfO₂'s on silicon 0.9 to 2.3 eV too high. Nine of the alloy channels weren't compared, SiGe among them. The channel's gap, which the barrier for electrons subtracts, is unchecked, as are the density, the permittivity and the bonds.", "properties": {}}, "caveats": ["The potential feels no long-range field, and it sets where the ions near the interface end up, and so the interface's dipole. Melting eight pairs again in r²SCAN moved their mean barriers by up to 0.7 eV, and the standard errors leave that out.", "A stack has a gap if r²SCAN gives it over 0.3 eV at its one k-point. The others are averaged in, and the mean is unsound if they are the majority.", "By our own rule, a cell is partly crystallised if its cations' strongest Bragg peak is over half a perfect crystal's. Glassy ones have 0.15 to 0.4 of it, and some lie between.", "The hybrid's gaps of these glasses can miss those of real films by about 2 eV either way. Silica's is 9.9 eV against a measured 8.9 (Afanas'ev and Stesmans, 2000)."], "against_photoemission": "This very pair wasn't compared. In the check's AlLaO₃ on Si, the insulator's conduction edge over the channel's valence edge is within 0.1 eV of one group's measured value, and the barrier for holes is 0.36 eV above what follows from that group's gap of the insulator. In the check's LaLuO₃ on Si, the insulator's conduction edge over the channel's valence edge is 0.12 eV below one group's measured value, and the barrier for holes is 0.21 eV above what follows from that group's gap of the insulator. In the check's LaScO₃ on Si, the insulator's conduction edge over the channel's valence edge is 0.18 eV below one group's measured value, and the barrier for holes is within 0.1 eV of what follows from that group's gap of the insulator. This design may miss by another amount.", "this_stack": {"electron_barrier_ev": 2.416, "hole_barrier_ev": 2.108, "r2scan_gap_at_one_k_point_ev": 0.092}, "mean_of_all_stacks": {"electron_barrier_ev": 2.328, "hole_barrier_ev": 2.198, "percent_with_a_gap": 80.0}, "partly_crystallised": true, "strongest_bragg_peak_of_the_cations": 0.525, "mean_atom_of_the_channel_faces": {"bonds_to_insulator_anions": 1.938, "bonds_to_insulator_cations": 0.0, "bonds_along_the_face": 0.125, "share_with_under_four_bonds": 0.0}, "largest_force_left_ev_angstrom": 0.185, "quench_ps": 13.8, "structure_from_learned_potential": {"lattice_angstrom": [[10.99, 0.0, 0.0], [0.0, 10.99, 0.0], [0.0, 0.0, 31.645]], "sites_fractional": [["Si", 0.0214, 0.0315, 0.4346], ["Si", 0.2422, 0.2276, 0.4284], ["Si", 0.0209, 0.5198, 0.4354], ["Si", 0.2305, 0.7265, 0.4389], ["Si", 0.5418, 0.0521, 0.4349], ["Si", 0.7121, 0.2062, 0.4334], ["Si", 0.5149, 0.524, 0.439], ["Si", 0.74, 0.7181, 0.4336], ["Ge", 0.1242, 0.3743, 0.3915], ["Si", 0.3849, 0.1213, 0.3881], ["Ge", 0.1208, 0.8704, 0.3949], ["Si", 0.3762, 0.6295, 0.3934], ["Ge", 0.6172, 0.3704, 0.395], ["Si", 0.8749, 0.1296, 0.3912], ["Ge", 0.6252, 0.8757, 0.3968], ["Si", 0.8819, 0.6218, 0.3891], ["Si", 0.9979, 0.2523, 0.3472], ["Ge", 0.2502, 0.9944, 0.348], ["Si", 0.9994, 0.7518, 0.3472], ["Ge", 0.2541, 0.5013, 0.3482], ["Si", 0.4996, 0.2524, 0.3463], ["Ge", 0.752, 0.997, 0.3485], ["Si", 0.4996, 0.7533, 0.3492], ["Ge", 0.749, 0.4951, 0.3484], ["Si", 0.1236, 0.1264, 0.3039], ["Si", 0.3764, 0.3736, 0.3039], ["Si", 0.1236, 0.6264, 0.3039], ["Si", 0.3764, 0.8736, 0.3039], ["Si", 0.6236, 0.1264, 0.3039], ["Si", 0.8764, 0.3736, 0.3039], ["Si", 0.6236, 0.6264, 0.3039], ["Si", 0.8764, 0.8736, 0.3039], ["Si", 0.9986, 0.0014, 0.2614], ["Si", 0.2514, 0.2486, 0.2614], ["Si", 0.9986, 0.5014, 0.2614], ["Si", 0.2514, 0.7486, 0.2614], ["Si", 0.4986, 0.0014, 0.2614], ["Si", 0.7514, 0.2486, 0.2614], ["Si", 0.4986, 0.5014, 0.2614], ["Si", 0.7514, 0.7486, 0.2614], ["Ge", 0.1236, 0.3736, 0.218], ["Si", 0.3764, 0.1264, 0.218], ["Ge", 0.1236, 0.8736, 0.218], ["Si", 0.3764, 0.6264, 0.218], ["Ge", 0.6236, 0.3736, 0.218], ["Si", 0.8764, 0.1264, 0.218], ["Ge", 0.6236, 0.8736, 0.218], ["Si", 0.8764, 0.6264, 0.218], ["Si", 0.9986, 0.2486, 0.1736], ["Ge", 0.2514, 0.0014, 0.1736], ["Si", 0.9986, 0.7486, 0.1736], ["Ge", 0.2514, 0.5014, 0.1736], ["Si", 0.4986, 0.2486, 0.1736], ["Ge", 0.7514, 0.0014, 0.1736], ["Si", 0.4986, 0.7486, 0.1736], ["Ge", 0.7514, 0.5014, 0.1736], ["Si", 0.1236, 0.1264, 0.1302], ["Si", 0.3764, 0.3736, 0.1302], ["Si", 0.1236, 0.6264, 0.1302], ["Si", 0.3764, 0.8736, 0.1302], ["Si", 0.6236, 0.1264, 0.1302], ["Si", 0.8764, 0.3736, 0.1302], ["Si", 0.6236, 0.6264, 0.1302], ["Si", 0.8764, 0.8736, 0.1302], ["Si", 0.0033, 0.9941, 0.0877], ["Si", 0.2546, 0.2469, 0.0889], ["Si", 0.9983, 0.5001, 0.0878], ["Si", 0.2595, 0.7467, 0.0854], ["Si", 0.5092, 0.9906, 0.089], ["Si", 0.7532, 0.2495, 0.0864], ["Si", 0.5001, 0.5021, 0.0854], ["Si", 0.7521, 0.7492, 0.0861], ["Ge", 0.1209, 0.3655, 0.0461], ["Si", 0.3865, 0.1206, 0.0497], ["Ge", 0.1247, 0.864, 0.0419], ["Si", 0.3986, 0.639, 0.0379], ["Ge", 0.6198, 0.3701, 0.0411], ["Si", 0.8837, 0.121, 0.0453], ["Ge", 0.61, 0.8525, 0.0407], ["Si", 0.8811, 0.6248, 0.0425], ["Si", 0.0321, 0.2112, 0.0017], ["Ge", 0.2534, 0.0096, 0.0042], ["Si", 0.0197, 0.725, 0.9958], ["Ge", 0.2381, 0.5156, 0.0071], ["Si", 0.5119, 0.2181, 0.0009], ["Ge", 0.7373, 0.0069, 0.0043], ["Si", 0.5276, 0.6902, 0.9735], ["Ge", 0.7475, 0.5031, 0.9972], ["O", 0.6691, 0.6468, 0.5561], ["O", 0.4502, 0.0971, 0.6981], ["La", 0.7838, 0.5104, 0.5186], ["O", 0.123, 0.2265, 0.6928], ["La", 0.1834, 0.8475, 0.9012], ["O", 0.4614, 0.2908, 0.5685], ["O", 0.8725, 0.5226, 0.7803], ["La", 0.7773, 0.0175, 0.6258], ["O", 0.637, 0.6125, 0.447], ["O", 0.3295, 0.5843, 0.7993], ["La", 0.5095, 0.0018, 0.9198], ["O", 0.3876, 0.9019, 0.5601], ["O", 0.7997, 0.437, 0.949], ["O", 0.017, 0.9603, 0.6896], ["La", 0.315, 0.5994, 0.6375], ["O", 0.6644, 0.2687, 0.8623], ["O", 0.0916, 0.9177, 0.5542], ["O", 0.5819, 0.0925, 0.6068], ["O", 0.4469, 0.6045, 0.9413], ["La", 0.9186, 0.1351, 0.7184], ["La", 0.9006, 0.8419, 0.5344], ["O", 0.5487, 0.1235, 0.7787], ["O", 0.4975, 0.0411, 0.4836], ["Si", 0.3414, 0.524, 0.9185], ["La", 0.5214, 0.2769, 0.6446], ["O", 0.4211, 0.1437, 0.8688], ["La", 0.2163, 0.0335, 0.7114], ["O", 0.8085, 0.9722, 0.7604], ["O", 0.2279, 0.8919, 0.7669], ["La", 0.7716, 0.8013, 0.9126], ["O", 0.4063, 0.4355, 0.8852], ["O", 0.9773, 0.7791, 0.9508], ["O", 0.7916, 0.0385, 0.5504], ["O", 0.2487, 0.6187, 0.8959], ["La", 0.8454, 0.3467, 0.6324], ["O", 0.7471, 0.2414, 0.4818], ["O", 0.2663, 0.4449, 0.9549], ["La", 0.0448, 0.2081, 0.8342], ["O", 0.2447, 0.0462, 0.6332], ["O", 0.6507, 0.4476, 0.6538], ["La", 0.6063, 0.1582, 0.5374], ["O", 0.1495, 0.1305, 0.9858], ["O", 0.5564, 0.8104, 0.9456], ["O", 0.9531, 0.618, 0.553], ["La", 0.335, 0.719, 0.7412], ["O", 0.1665, 0.1984, 0.5442], ["La", 0.0221, 0.4561, 0.9267], ["O", 0.7798, 0.9951, 0.9499], ["O", 0.1414, 0.1221, 0.4439], ["La", 0.4586, 0.7042, 0.5384], ["O", 0.9585, 0.5683, 0.8741], ["La", 0.9423, 0.1839, 0.5339], ["Si", 0.9342, 0.3982, 0.7633], ["La", 0.7286, 0.0824, 0.8212], ["O", 0.068, 0.0929, 0.7703], ["O", 0.7799, 0.6755, 0.7088], ["O", 0.314, 0.2819, 0.4676], ["La", 0.9781, 0.6184, 0.6966], ["O", 0.0759, 0.392, 0.7797], ["O", 0.445, 0.2355, 0.9564], ["La", 0.2687, 0.2112, 0.9149], ["O", 0.8768, 0.8358, 0.6082], ["O", 0.6845, 0.6661, 0.8686], ["O", 0.1009, 0.6581, 0.6235], ["La", 0.4395, 0.9285, 0.6311], ["O", 0.1869, 0.5718, 0.7094], ["O", 0.1186, 0.6146, 0.9838], ["O", 0.6424, 0.8758, 0.6623], ["O", 0.8074, 0.7432, 0.4774], ["La", 0.1665, 0.2365, 0.6181], ["O", 0.9502, 0.4585, 0.4739], ["La", 0.7765, 0.4809, 0.8494], ["O", 0.4636, 0.5024, 0.486], ["Si", 0.4652, 0.1777, 0.7409], ["O", 0.9266, 0.4085, 0.7112], ["O", 0.5974, 0.4902, 0.8049], ["O", 0.6257, 0.1276, 0.9864], ["O", 0.3246, 0.5687, 0.5657], ["O", 0.3241, 0.3783, 0.6542], ["La", 0.4875, 0.684, 0.8435], ["O", 0.2899, 0.7897, 0.4796], ["La", 0.1398, 0.5621, 0.8315], ["O", 0.9594, 0.1674, 0.6085], ["La", 0.0135, 0.9089, 0.7955], ["O", 0.1567, 0.356, 0.8763], ["O", 0.0579, 0.43, 0.597], ["La", 0.3586, 0.9946, 0.8169], ["O", 0.3814, 0.8616, 0.8728], ["La", 0.2422, 0.3716, 0.7247], ["O", 0.3061, 0.9797, 0.9519], ["O", 0.8914, 0.5639, 0.6318], ["La", 0.4863, 0.324, 0.8303], ["La", 0.0959, 0.8824, 0.6255], ["O", 0.6566, 0.949, 0.8713], ["O", 0.1286, 0.6187, 0.4498], ["La", 0.7832, 0.2252, 0.9252], ["La", 0.6473, 0.4981, 0.7307], ["O", 0.9177, 0.0319, 0.8445], ["O", 0.498, 0.3186, 0.7283], ["O", 0.1064, 0.7732, 0.8405], ["O", 0.7878, 0.3325, 0.5617], ["Si", 0.0073, 0.5693, 0.5972], ["O", 0.6646, 0.6316, 0.9758], ["O", 0.2855, 0.814, 0.6709], ["O", 0.9041, 0.3132, 0.8781], ["O", 0.4909, 0.8211, 0.7859], ["O", 0.4809, 0.7164, 0.6133], ["La", 0.252, 0.9958, 0.5187], ["La", 0.6569, 0.8369, 0.7327], ["O", 0.7563, 0.1913, 0.6715], ["O", 0.3288, 0.1852, 0.7635], ["O", 0.1832, 0.0495, 0.865], ["O", 0.8656, 0.2748, 0.7796], ["La", 0.6859, 0.6746, 0.6304], ["La", 0.3136, 0.3831, 0.5305], ["O", 0.5214, 0.6492, 0.7119], ["O", 0.9798, 0.2573, 0.9572], ["O", 0.9706, 0.004, 0.4811]]}, "structure_after_r2scan": {"lattice_angstrom": [[10.99, 0.0, 0.0], [0.0, 10.99, 0.0], [0.0, 0.0, 31.645]], "sites_fractional": [["Si", 0.0106, 0.0355, 0.4359], ["Si", 0.2484, 0.2159, 0.4333], ["Si", 0.013, 0.5196, 0.439], ["Si", 0.22, 0.7295, 0.4411], ["Si", 0.5436, 0.0384, 0.4322], ["Si", 0.6959, 0.2027, 0.4343], ["Si", 0.5103, 0.5302, 0.4372], ["Si", 0.7378, 0.7218, 0.432], ["Ge", 0.1278, 0.3729, 0.3958], ["Si", 0.3842, 0.1165, 0.3877], ["Ge", 0.1114, 0.8714, 0.3954], ["Si", 0.3692, 0.6352, 0.3932], ["Ge", 0.6122, 0.3717, 0.3944], ["Si", 0.8681, 0.136, 0.3919], ["Ge", 0.6274, 0.8735, 0.392], ["Si", 0.8802, 0.619, 0.3889], ["Si", 0.9999, 0.2536, 0.3492], ["Ge", 0.2463, 0.9926, 0.3488], ["Si", 0.9972, 0.7492, 0.3473], ["Ge", 0.2519, 0.5004, 0.3492], ["Si", 0.4969, 0.2504, 0.3463], ["Ge", 0.7544, 0.0006, 0.3473], ["Si", 0.4974, 0.7513, 0.3486], ["Ge", 0.7471, 0.4936, 0.3487], ["Si", 0.1236, 0.1264, 0.3039], ["Si", 0.3764, 0.3736, 0.3039], ["Si", 0.1236, 0.6264, 0.3039], ["Si", 0.3764, 0.8736, 0.3039], ["Si", 0.6236, 0.1264, 0.3039], ["Si", 0.8764, 0.3736, 0.3039], ["Si", 0.6236, 0.6264, 0.3039], ["Si", 0.8764, 0.8736, 0.3039], ["Si", 0.9986, 0.0014, 0.2614], ["Si", 0.2514, 0.2486, 0.2614], ["Si", 0.9986, 0.5014, 0.2614], ["Si", 0.2514, 0.7486, 0.2614], ["Si", 0.4986, 0.0014, 0.2614], ["Si", 0.7514, 0.2486, 0.2614], ["Si", 0.4986, 0.5014, 0.2614], ["Si", 0.7514, 0.7486, 0.2614], ["Ge", 0.1236, 0.3736, 0.218], ["Si", 0.3764, 0.1264, 0.218], ["Ge", 0.1236, 0.8736, 0.218], ["Si", 0.3764, 0.6264, 0.218], ["Ge", 0.6236, 0.3736, 0.218], ["Si", 0.8764, 0.1264, 0.218], ["Ge", 0.6236, 0.8736, 0.218], ["Si", 0.8764, 0.6264, 0.218], ["Si", 0.9986, 0.2486, 0.1736], ["Ge", 0.2514, 0.0014, 0.1736], ["Si", 0.9986, 0.7486, 0.1736], ["Ge", 0.2514, 0.5014, 0.1736], ["Si", 0.4986, 0.2486, 0.1736], ["Ge", 0.7514, 0.0014, 0.1736], ["Si", 0.4986, 0.7486, 0.1736], ["Ge", 0.7514, 0.5014, 0.1736], ["Si", 0.1236, 0.1264, 0.1302], ["Si", 0.3764, 0.3736, 0.1302], ["Si", 0.1236, 0.6264, 0.1302], ["Si", 0.3764, 0.8736, 0.1302], ["Si", 0.6236, 0.1264, 0.1302], ["Si", 0.8764, 0.3736, 0.1302], ["Si", 0.6236, 0.6264, 0.1302], ["Si", 0.8764, 0.8736, 0.1302], ["Si", 0.9981, 0.999, 0.088], ["Si", 0.2519, 0.2487, 0.0889], ["Si", 0.9958, 0.5013, 0.0877], ["Si", 0.2568, 0.7492, 0.086], ["Si", 0.5072, 0.9929, 0.0897], ["Si", 0.7491, 0.2522, 0.0866], ["Si", 0.497, 0.5037, 0.0862], ["Si", 0.7495, 0.7515, 0.0873], ["Ge", 0.1177, 0.367, 0.0458], ["Si", 0.3826, 0.1202, 0.0504], ["Ge", 0.1178, 0.8659, 0.0443], ["Si", 0.3941, 0.641, 0.0389], ["Ge", 0.6105, 0.3683, 0.042], ["Si", 0.8767, 0.1257, 0.0448], ["Ge", 0.6093, 0.8569, 0.0417], ["Si", 0.8715, 0.6252, 0.0437], ["Si", 0.0251, 0.2175, 0.0014], ["Ge", 0.2445, 0.0099, 0.0073], ["Si", 0.0123, 0.7267, 0.9993], ["Ge", 0.2342, 0.5172, 0.0078], ["Si", 0.5036, 0.2167, 0.0005], ["Ge", 0.7318, 0.0114, 0.0034], ["Si", 0.5129, 0.6965, 0.9747], ["Ge", 0.7337, 0.504, 0.9998], ["O", 0.6437, 0.6948, 0.5538], ["O", 0.4113, 0.1219, 0.6986], ["La", 0.7597, 0.5464, 0.519], ["O", 0.0891, 0.2583, 0.6934], ["La", 0.1573, 0.8617, 0.9041], ["O", 0.4169, 0.3033, 0.5679], ["O", 0.8942, 0.5768, 0.7842], ["La", 0.7469, 0.0518, 0.628], ["O", 0.632, 0.6186, 0.4451], ["O", 0.291, 0.6226, 0.8005], ["La", 0.4855, 0.0053, 0.9198], ["O", 0.3809, 0.9683, 0.5567], ["O", 0.7936, 0.4285, 0.9555], ["O", 0.973, 0.0041, 0.6897], ["La", 0.283, 0.6296, 0.6341], ["O", 0.6468, 0.281, 0.8632], ["O", 0.057, 0.9378, 0.5576], ["O", 0.5506, 0.1231, 0.6097], ["O", 0.4158, 0.6369, 0.9412], ["La", 0.8847, 0.1785, 0.7212], ["La", 0.8617, 0.87, 0.5366], ["O", 0.5186, 0.1574, 0.7777], ["O", 0.5102, 0.0043, 0.48], ["Si", 0.3167, 0.549, 0.9177], ["La", 0.4828, 0.3087, 0.6414], ["O", 0.3983, 0.1583, 0.8694], ["La", 0.1781, 0.0657, 0.7122], ["O", 0.7779, 0.9898, 0.7651], ["O", 0.1883, 0.921, 0.7684], ["La", 0.7588, 0.7986, 0.9131], ["O", 0.3921, 0.4816, 0.881], ["O", 0.9692, 0.7812, 0.9547], ["O", 0.7514, 0.06, 0.5523], ["O", 0.2087, 0.6347, 0.8992], ["La", 0.8113, 0.3826, 0.6326], ["O", 0.7135, 0.2344, 0.4836], ["O", 0.2592, 0.4563, 0.9542], ["La", 0.0226, 0.2414, 0.8338], ["O", 0.2073, 0.0772, 0.6311], ["O", 0.6125, 0.4786, 0.6511], ["La", 0.5469, 0.1417, 0.5372], ["O", 0.1422, 0.1312, 0.99], ["O", 0.5515, 0.8226, 0.9519], ["O", 0.9225, 0.6499, 0.5544], ["La", 0.2977, 0.7508, 0.7404], ["O", 0.1238, 0.2305, 0.5429], ["La", 0.0034, 0.4756, 0.9276], ["O", 0.7833, 0.995, 0.951], ["O", 0.1376, 0.1165, 0.4431], ["La", 0.4344, 0.7511, 0.5373], ["O", 0.9202, 0.5992, 0.881], ["La", 0.8959, 0.2191, 0.5337], ["Si", 0.9222, 0.4425, 0.7646], ["La", 0.6864, 0.0901, 0.823], ["O", 0.0322, 0.1229, 0.7718], ["O", 0.7398, 0.6993, 0.7109], ["O", 0.3166, 0.2394, 0.4772], ["La", 0.9447, 0.6578, 0.6987], ["O", 0.0625, 0.4135, 0.78], ["O", 0.4257, 0.2344, 0.9583], ["La", 0.2404, 0.2202, 0.9169], ["O", 0.8377, 0.8631, 0.611], ["O", 0.6574, 0.6741, 0.8699], ["O", 0.0703, 0.691, 0.624], ["La", 0.4043, 0.9656, 0.6325], ["O", 0.1512, 0.6049, 0.7111], ["O", 0.1111, 0.617, 0.9885], ["O", 0.6076, 0.9063, 0.6631], ["O", 0.8019, 0.7538, 0.4756], ["La", 0.1284, 0.2698, 0.6174], ["O", 0.9368, 0.4626, 0.477], ["La", 0.7582, 0.4975, 0.8467], ["O", 0.456, 0.5025, 0.483], ["Si", 0.4281, 0.2057, 0.7406], ["O", 0.9009, 0.4481, 0.7133], ["O", 0.5722, 0.509, 0.8029], ["O", 0.6178, 0.1287, 0.9844], ["O", 0.3088, 0.5935, 0.5626], ["O", 0.2889, 0.412, 0.6517], ["La", 0.4626, 0.6994, 0.8419], ["O", 0.2749, 0.7956, 0.4815], ["La", 0.1038, 0.5947, 0.8311], ["O", 0.9194, 0.2021, 0.608], ["La", 0.978, 0.9427, 0.7995], ["O", 0.1429, 0.3711, 0.8784], ["O", 0.024, 0.4633, 0.6003], ["La", 0.3245, 0.015, 0.8179], ["O", 0.3556, 0.877, 0.8737], ["La", 0.2146, 0.4044, 0.7231], ["O", 0.2895, 0.9758, 0.9549], ["O", 0.8575, 0.5994, 0.6335], ["La", 0.4666, 0.3416, 0.8326], ["La", 0.0579, 0.913, 0.6287], ["O", 0.6389, 0.9523, 0.8747], ["O", 0.123, 0.6171, 0.4521], ["La", 0.7847, 0.2218, 0.9207], ["La", 0.6046, 0.5225, 0.7269], ["O", 0.8795, 0.0821, 0.8493], ["O", 0.4554, 0.3468, 0.7262], ["O", 0.0648, 0.8014, 0.844], ["O", 0.7678, 0.3775, 0.5607], ["Si", 0.9739, 0.6021, 0.5991], ["O", 0.6426, 0.6219, 0.9747], ["O", 0.246, 0.8505, 0.6724], ["O", 0.8895, 0.3464, 0.8795], ["O", 0.4618, 0.8517, 0.7856], ["O", 0.4435, 0.7586, 0.6107], ["La", 0.2047, 0.0385, 0.5239], ["La", 0.623, 0.8638, 0.7329], ["O", 0.7268, 0.2276, 0.6748], ["O", 0.2942, 0.2101, 0.7647], ["O", 0.1542, 0.0693, 0.8677], ["O", 0.8386, 0.3339, 0.7842], ["La", 0.6549, 0.7125, 0.6292], ["La", 0.2944, 0.4099, 0.527], ["O", 0.4783, 0.6736, 0.7102], ["O", 0.9862, 0.26, 0.9546], ["O", 0.9583, 0.0187, 0.4826]]}, "definitions": "The barrier for holes is the channel's valence edge less the insulator's, and that for electrons is the insulator's conduction edge less the channel's. By our own rule, the glass's valence edge passes over one filled level for every 20 anions, which in oxides usually puts it 0.2 to 0.7 eV under the highest, and with nitrogen can put it further. Its conduction edge passes over up to as many empty levels that are spread over fewer than ten atoms.", "run_times": ["r²SCAN and HSE06 on the channel's crystal in our DFT code (8 atoms): 120 s on 16 vCPUs (Intel Xeon).", "melt, quench and vibrations of the glass with PET-MAD, 6 runs (97 atoms): 786 to 857 s each on 4 vCPUs (Intel Xeon).", "r²SCAN relaxation of the glass in our DFT code, 6 runs (97 atoms): 129 to 767 s each on 16 vCPUs (AMD EPYC, Intel Xeon).", "levels of the glass in our DFT code, once with HSE06 and twice with dielectric-dependent PBE0, 6 runs (97 atoms): 252 to 488 s each on 16 vCPUs (AMD EPYC, Intel Xeon).", "melt and quench of the insulator on the channel with PET-MAD, 10 runs (206 atoms): 601 to 1,225 s each on 16 vCPUs (AMD EPYC, Intel Xeon).", "r²SCAN relaxation of the stack in our DFT code, 10 runs (206 atoms): 216 to 392 s each on 16 vCPUs (AMD EPYC, Intel Xeon)."]}